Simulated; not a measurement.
{"material": "amorphous B₂Sr₂O₅ on GaN", "family": "amorphous insulators on GaN and silicon carbide", "design": {"channel": "GaN", "host": "Sr", "guest": "B", "share": 0.5, "nitrogen": 0}, "what": "one periodic stack of amorphous B₂Sr₂O₅ and GaN(0001), with two interfaces", "formula": "Ga120Sr26B26H18N120O74", "method": "Quenched from the melt with the learned potential PET-MAD, and partly relaxed in r²SCAN with the channel's inner planes held. The barriers use this stack's line-up, HSE06 edges for the channel, and dielectric-dependent PBE0 edges for the vibrating glass. The channel is two mirrored halves, whose backs are capped with hydrogen and face each other across a gap.", "check_against_measurements": {"summary": "Barriers for holes were compared with 18 photoemission values from three groups, mostly of simple oxides on GaN. A change of insulator within one group's values was 0.63 eV off, against 1.03 eV for predicting no change, but among the metal oxides alone it was hardly better than predicting no change. Barriers for electrons failed the same check (1.6 eV off, no better than no change), and oxynitrides, the interface's own dipole and the other properties are unchecked.", "properties": {"barrier for holes": {"bar": "missed, with an error in a change of 0.63 eV, where 0.5 was allowed and predicting no change gives 1.03", "least_change_taken_as_resolved": "0.65 eV"}}, "failed": {"barrier for electrons": "an error in a change of 1.63 eV, against a bar of 0.50 and 1.60 for predicting no change"}}, "known_limit": "Against 12 measured cases on GaN and SiC, ten of this method's conduction edges were within about 0.8 eV, as often high as low. MgO's was about 3 eV too low, and that of an oxide of Al and Ti 1.5 eV too high. So a change in the barrier for electrons between insulators was no better than predicting none.", "caveats": ["By our own rule, a cell is partly crystallised if its cations' strongest Bragg peak is over half a perfect crystal's. Glassy ones have 0.15 to 0.4 of it, and some lie between.", "The hybrid's gaps of these glasses can miss those of real films by about 2 eV either way. Silica's is 9.9 eV against a measured 8.9 (Afanas'ev and Stesmans, 2000), and MgO's barriers on GaN are 2.3 eV for holes and 0.1 for electrons, against a measured 1.2 and 2.8 (Supardan and colleagues, 2019)."], "quench_ps": 13.8, "partly_crystallised": false, "strongest_bragg_peak_of_the_cations": 0.219, "barriers_ev": {"electrons": 1.688, "holes": 1.885}, "r2scan_gap_at_one_k_point_ev": 0.882, "largest_force_left_ev_angstrom": 0.157, "structure_from_learned_potential": {"lattice_angstrom": [[9.567, 5.524, 0.0], [-9.567, 5.524, 0.0], [0.0, 0.0, 50.478]], "sites_fractional": [["Ga", 0.9951, 0.4996, 0.5533], ["Ga", 0.1743, 0.8322, 0.5578], ["Ga", 0.0022, 0.001, 0.5541], ["Ga", 0.1716, 0.3394, 0.5547], ["Ga", 0.3347, 0.6697, 0.5543], ["Ga", 0.3298, 0.1638, 0.5597], ["Ga", 0.5005, 0.4994, 0.5553], ["Ga", 0.6677, 0.8358, 0.5552], ["Ga", 0.5034, 0.0101, 0.5574], ["Ga", 0.6668, 0.3344, 0.554], ["Ga", 0.8373, 0.6702, 0.5548], ["Ga", 0.8342, 0.1647, 0.5558], ["N", 0.1663, 0.6633, 0.5427], ["N", 0.3339, 0.0021, 0.5436], ["N", 0.1676, 0.1701, 0.5438], ["N", 0.3372, 0.504, 0.5416], ["N", 0.5017, 0.8382, 0.5442], ["N", 0.4964, 0.3308, 0.544], ["N", 0.668, 0.6682, 0.544], ["N", 0.8336, 0.999, 0.5416], ["N", 0.6732, 0.1714, 0.5428], ["N", 0.8314, 0.5029, 0.5408], ["N", 0.006, 0.8346, 0.5438], ["N", 0.0006, 0.3333, 0.5438], ["Ga", 0.1668, 0.667, 0.5042], ["Ga", 0.3334, 0.0006, 0.5053], ["Ga", 0.1679, 0.1672, 0.5048], ["Ga", 0.3338, 0.5006, 0.5037], ["Ga", 0.5004, 0.8348, 0.5048], ["Ga", 0.4984, 0.332, 0.5049], ["Ga", 0.6669, 0.6668, 0.5045], ["Ga", 0.8334, 0.0001, 0.5037], ["Ga", 0.6674, 0.1668, 0.5044], ["Ga", 0.8327, 0.5002, 0.5032], ["Ga", 0.0016, 0.8333, 0.5047], ["Ga", 0.9998, 0.3327, 0.5044], ["N", 0.0, 0.5, 0.4917], ["N", 0.1667, 0.8333, 0.4917], ["N", 0.0, 0.0, 0.4917], ["N", 0.1667, 0.3333, 0.4917], ["N", 0.3333, 0.6667, 0.4917], ["N", 0.3333, 0.1667, 0.4917], ["N", 0.5, 0.5, 0.4917], ["N", 0.6667, 0.8333, 0.4917], ["N", 0.5, 0.0, 0.4917], ["N", 0.6667, 0.3333, 0.4917], ["N", 0.8333, 0.6667, 0.4917], ["N", 0.8333, 0.1667, 0.4917], ["Ga", 0.0, 0.5, 0.4529], ["Ga", 0.1667, 0.8333, 0.4529], ["Ga", 0.0, 0.0, 0.4529], ["Ga", 0.1667, 0.3333, 0.4529], ["Ga", 0.3333, 0.6667, 0.4529], ["Ga", 0.3333, 0.1667, 0.4529], ["Ga", 0.5, 0.5, 0.4529], ["Ga", 0.6667, 0.8333, 0.4529], ["Ga", 0.5, 0.0, 0.4529], ["Ga", 0.6667, 0.3333, 0.4529], ["Ga", 0.8333, 0.6667, 0.4529], ["Ga", 0.8333, 0.1667, 0.4529], ["N", 0.1667, 0.6667, 0.4403], ["N", 0.3333, 1.0, 0.4403], ["N", 0.1667, 0.1667, 0.4403], ["N", 0.3333, 0.5, 0.4403], ["N", 0.5, 0.8333, 0.4403], ["N", 0.5, 0.3333, 0.4403], ["N", 0.6667, 0.6667, 0.4403], ["N", 0.8333, 1.0, 0.4403], ["N", 0.6667, 0.1667, 0.4403], ["N", 0.8333, 0.5, 0.4403], ["N", 0.0, 0.8333, 0.4403], ["N", 1.0, 0.3333, 0.4403], ["Ga", 0.1667, 0.6667, 0.4015], ["Ga", 0.3333, 1.0, 0.4015], ["Ga", 0.1667, 0.1667, 0.4015], ["Ga", 0.3333, 0.5, 0.4015], ["Ga", 0.5, 0.8333, 0.4015], ["Ga", 0.5, 0.3333, 0.4015], ["Ga", 0.6667, 0.6667, 0.4015], ["Ga", 0.8333, 1.0, 0.4015], ["Ga", 0.6667, 0.1667, 0.4015], ["Ga", 0.8333, 0.5, 0.4015], ["Ga", 0.0, 0.8333, 0.4015], ["Ga", 1.0, 0.3333, 0.4015], ["N", 0.0, 0.5, 0.3888], ["N", 0.1667, 0.8333, 0.3888], ["N", 0.0, 0.0, 0.3888], ["N", 0.1667, 0.3333, 0.3888], ["N", 0.3333, 0.6667, 0.3888], ["N", 0.3333, 0.1667, 0.3888], ["N", 0.5, 0.5, 0.3888], ["N", 0.6667, 0.8333, 0.3888], ["N", 0.5, 0.0, 0.3888], ["N", 0.6667, 0.3333, 0.3888], ["N", 0.8333, 0.6667, 0.3888], ["N", 0.8333, 0.1667, 0.3888], ["Ga", 0.0, 0.5, 0.35], ["Ga", 0.1667, 0.8333, 0.35], ["Ga", 0.0, 0.0, 0.35], ["Ga", 0.1667, 0.3333, 0.35], ["Ga", 0.3333, 0.6667, 0.35], ["Ga", 0.3333, 0.1667, 0.35], ["Ga", 0.5, 0.5, 0.35], ["Ga", 0.6667, 0.8333, 0.35], ["Ga", 0.5, 0.0, 0.35], ["Ga", 0.6667, 0.3333, 0.35], ["Ga", 0.8333, 0.6667, 0.35], ["Ga", 0.8333, 0.1667, 0.35], ["N", 0.1667, 0.6667, 0.3374], ["N", 0.3333, 1.0, 0.3374], ["N", 0.1667, 0.1667, 0.3374], ["N", 0.3333, 0.5, 0.3374], ["N", 0.5, 0.8333, 0.3374], ["N", 0.5, 0.3333, 0.3374], ["N", 0.6667, 0.6667, 0.3374], ["N", 0.8333, 1.0, 0.3374], ["N", 0.6667, 0.1667, 0.3374], ["N", 0.8333, 0.5, 0.3374], ["N", 0.0, 0.8333, 0.3374], ["N", 1.0, 0.3333, 0.3374], ["H", 0.3333, 1.0, 0.3171], ["H", 0.1667, 0.1667, 0.3171], ["H", 0.3333, 0.5, 0.3171], ["H", 0.5, 0.8333, 0.3171], ["H", 0.6667, 0.6667, 0.3171], ["H", 0.6667, 0.1667, 0.3171], ["H", 0.8333, 0.5, 0.3171], ["H", 0.0, 0.8333, 0.3171], ["H", 1.0, 0.3333, 0.3171], ["Ga", 0.9981, 0.5133, 0.9971], ["Ga", 0.1775, 0.8505, 0.0023], ["Ga", 0.9895, 0.9754, 0.0024], ["Ga", 0.1728, 0.3228, 0.9975], ["Ga", 0.3265, 0.6588, 0.9974], ["Ga", 0.3134, 0.1375, 0.0009], ["Ga", 0.5027, 0.5039, 0.9965], ["Ga", 0.6719, 0.8331, 0.0062], ["Ga", 0.5106, 0.9948, 0.9963], ["Ga", 0.6594, 0.3276, 0.9958], ["Ga", 0.8396, 0.6863, 0.0026], ["Ga", 0.8457, 0.1751, 0.9952], ["N", 0.1686, 0.674, 0.0117], ["N", 0.3539, 0.9998, 0.0148], ["N", 0.1553, 0.1524, 0.0132], ["N", 0.334, 0.4958, 0.0113], ["N", 0.4997, 0.8256, 0.0118], ["N", 0.4874, 0.3236, 0.0092], ["N", 0.6641, 0.6632, 0.0143], ["N", 0.8359, 0.0044, 0.0127], ["N", 0.6743, 0.1678, 0.0098], ["N", 0.8247, 0.5033, 0.0106], ["N", 0.0089, 0.8293, 0.0172], ["N", 0.0089, 0.3432, 0.0098], ["Ga", 0.1666, 0.667, 0.0506], ["Ga", 0.3366, 0.0003, 0.0523], ["Ga", 0.1659, 0.1662, 0.0515], ["Ga", 0.3336, 0.4994, 0.0501], ["Ga", 0.4975, 0.8326, 0.0511], ["Ga", 0.4987, 0.3322, 0.0495], ["Ga", 0.6653, 0.6642, 0.0526], ["Ga", 0.835, 0.0034, 0.0519], ["Ga", 0.6676, 0.1667, 0.0494], ["Ga", 0.8321, 0.4993, 0.0502], ["Ga", 0.0013, 0.8329, 0.0541], ["Ga", 0.0017, 0.3351, 0.0494], ["N", 0.0, 0.5, 0.0641], ["N", 0.1667, 0.8333, 0.0641], ["N", 0.0, 0.0, 0.0641], ["N", 0.1667, 0.3333, 0.0641], ["N", 0.3333, 0.6667, 0.0641], ["N", 0.3333, 0.1667, 0.0641], ["N", 0.5, 0.5, 0.0641], ["N", 0.6667, 0.8333, 0.0641], ["N", 0.5, 0.0, 0.0641], ["N", 0.6667, 0.3333, 0.0641], ["N", 0.8333, 0.6667, 0.0641], ["N", 0.8333, 0.1667, 0.0641], ["Ga", 0.0, 0.5, 0.1029], ["Ga", 0.1667, 0.8333, 0.1029], ["Ga", 0.0, 0.0, 0.1029], ["Ga", 0.1667, 0.3333, 0.1029], ["Ga", 0.3333, 0.6667, 0.1029], ["Ga", 0.3333, 0.1667, 0.1029], ["Ga", 0.5, 0.5, 0.1029], ["Ga", 0.6667, 0.8333, 0.1029], ["Ga", 0.5, 0.0, 0.1029], ["Ga", 0.6667, 0.3333, 0.1029], ["Ga", 0.8333, 0.6667, 0.1029], ["Ga", 0.8333, 0.1667, 0.1029], ["N", 0.1667, 0.6667, 0.1156], ["N", 0.3333, 1.0, 0.1156], ["N", 0.1667, 0.1667, 0.1156], ["N", 0.3333, 0.5, 0.1156], ["N", 0.5, 0.8333, 0.1156], ["N", 0.5, 0.3333, 0.1156], ["N", 0.6667, 0.6667, 0.1156], ["N", 0.8333, 1.0, 0.1156], ["N", 0.6667, 0.1667, 0.1156], ["N", 0.8333, 0.5, 0.1156], ["N", 0.0, 0.8333, 0.1156], ["N", 1.0, 0.3333, 0.1156], ["Ga", 0.1667, 0.6667, 0.1544], ["Ga", 0.3333, 1.0, 0.1544], ["Ga", 0.1667, 0.1667, 0.1544], ["Ga", 0.3333, 0.5, 0.1544], ["Ga", 0.5, 0.8333, 0.1544], ["Ga", 0.5, 0.3333, 0.1544], ["Ga", 0.6667, 0.6667, 0.1544], ["Ga", 0.8333, 1.0, 0.1544], ["Ga", 0.6667, 0.1667, 0.1544], ["Ga", 0.8333, 0.5, 0.1544], ["Ga", 0.0, 0.8333, 0.1544], ["Ga", 1.0, 0.3333, 0.1544], ["N", 0.0, 0.5, 0.167], ["N", 0.1667, 0.8333, 0.167], ["N", 0.0, 0.0, 0.167], ["N", 0.1667, 0.3333, 0.167], ["N", 0.3333, 0.6667, 0.167], ["N", 0.3333, 0.1667, 0.167], ["N", 0.5, 0.5, 0.167], ["N", 0.6667, 0.8333, 0.167], ["N", 0.5, 0.0, 0.167], ["N", 0.6667, 0.3333, 0.167], ["N", 0.8333, 0.6667, 0.167], ["N", 0.8333, 0.1667, 0.167], ["Ga", 0.0, 0.5, 0.2058], ["Ga", 0.1667, 0.8333, 0.2058], ["Ga", 0.0, 0.0, 0.2058], ["Ga", 0.1667, 0.3333, 0.2058], ["Ga", 0.3333, 0.6667, 0.2058], ["Ga", 0.3333, 0.1667, 0.2058], ["Ga", 0.5, 0.5, 0.2058], ["Ga", 0.6667, 0.8333, 0.2058], ["Ga", 0.5, 0.0, 0.2058], ["Ga", 0.6667, 0.3333, 0.2058], ["Ga", 0.8333, 0.6667, 0.2058], ["Ga", 0.8333, 0.1667, 0.2058], ["N", 0.1667, 0.6667, 0.2185], ["N", 0.3333, 1.0, 0.2185], ["N", 0.1667, 0.1667, 0.2185], ["N", 0.3333, 0.5, 0.2185], ["N", 0.5, 0.8333, 0.2185], ["N", 0.5, 0.3333, 0.2185], ["N", 0.6667, 0.6667, 0.2185], ["N", 0.8333, 1.0, 0.2185], ["N", 0.6667, 0.1667, 0.2185], ["N", 0.8333, 0.5, 0.2185], ["N", 0.0, 0.8333, 0.2185], ["N", 1.0, 0.3333, 0.2185], ["H", 0.3333, 1.0, 0.2387], ["H", 0.1667, 0.1667, 0.2387], ["H", 0.3333, 0.5, 0.2387], ["H", 0.5, 0.8333, 0.2387], ["H", 0.6667, 0.6667, 0.2387], ["H", 0.6667, 0.1667, 0.2387], ["H", 0.8333, 0.5, 0.2387], ["H", 0.0, 0.8333, 0.2387], ["H", 1.0, 0.3333, 0.2387], ["O", 0.2964, 0.3381, 0.8009], ["Sr", 0.1295, 0.5963, 0.6194], ["O", 0.8043, 0.9586, 0.9109], ["O", 0.6138, 0.9391, 0.8434], ["B", 0.8234, 0.5016, 0.5918], ["B", 0.4099, 0.4059, 0.6483], ["Sr", 0.9243, 0.4779, 0.8736], ["O", 0.1306, 0.4924, 0.8952], ["B", 0.2023, 0.6376, 0.8995], ["O", 0.3661, 0.0112, 0.6461], ["O", 0.8339, 0.6327, 0.5922], ["Sr", 0.3647, 0.4169, 0.7576], ["O", 0.4342, 0.3451, 0.8378], ["Sr", 0.8823, 0.1264, 0.8692], ["O", 0.9636, 0.9832, 0.591], ["O", 0.9651, 0.9964, 0.6461], ["Sr", 0.1496, 0.9517, 0.6201], ["B", 0.1904, 0.5973, 0.7486], ["B", 0.5613, 0.0161, 0.8401], ["Sr", 0.678, 0.1563, 0.9326], ["O", 0.3461, 0.6455, 0.5925], ["O", 0.2031, 0.9887, 0.974], ["O", 0.8735, 0.828, 0.9743], ["O", 0.3269, 0.9582, 0.7714], ["O", 0.9881, 0.3848, 0.6447], ["O", 0.9251, 0.9333, 0.6944], ["O", 0.6892, 0.2336, 0.7488], ["O", 0.2831, 0.3698, 0.649], ["Sr", 0.5252, 0.2177, 0.6221], ["B", 0.7184, 0.1841, 0.6801], ["O", 0.824, 0.8324, 0.8028], ["O", 0.8661, 0.2769, 0.6868], ["O", 0.2124, 0.3991, 0.5911], ["O", 0.9018, 0.0655, 0.8183], ["O", 0.9177, 0.7229, 0.7144], ["O", 0.2803, 0.0997, 0.8755], ["O", 0.4076, 0.7227, 0.6969], ["B", 0.9268, 0.9154, 0.667], ["O", 0.8821, 0.7669, 0.6667], ["O", 0.1166, 0.2174, 0.7485], ["O", 0.823, 0.5291, 0.7905], ["O", 0.2649, 0.5628, 0.7645], ["Sr", 0.271, 0.8521, 0.9399], ["O", 0.3436, 0.7025, 0.9046], ["B", 0.3445, 0.5178, 0.5931], ["O", 0.9651, 0.3013, 0.8289], ["Sr", 0.8797, 0.7338, 0.7648], ["B", 0.2469, 0.2096, 0.8813], ["B", 0.9542, 0.2062, 0.8119], ["O", 0.8789, 0.1767, 0.9595], ["Sr", 0.4152, 0.3013, 0.9438], ["O", 0.7589, 0.4813, 0.8388], ["O", 0.5314, 0.05, 0.5918], ["Sr", 0.1738, 0.511, 0.8096], ["Sr", 0.5571, 0.2824, 0.8724], ["O", 0.306, 0.6459, 0.9617], ["O", 0.6184, 0.0859, 0.6928], ["O", 0.7118, 0.8699, 0.5925], ["Sr", 0.4587, 0.9622, 0.728], ["Sr", 0.0059, 0.0393, 0.9437], ["O", 0.2893, 0.9231, 0.6911], ["O", 0.4695, 0.5196, 0.5917], ["O", 0.3417, 0.3057, 0.899], ["O", 0.1263, 0.7053, 0.8991], ["B", 0.8423, 0.9919, 0.5928], ["O", 0.1961, 0.2866, 0.9623], ["Sr", 0.9238, 0.2709, 0.7357], ["B", 0.8775, 0.3134, 0.6596], ["Sr", 0.6884, 0.6787, 0.6261], ["B", 0.816, 0.863, 0.8962], ["B", 0.7934, 0.504, 0.8148], ["O", 0.5476, 0.5447, 0.9609], ["O", 0.511, 0.0941, 0.8353], ["O", 0.0906, 0.6558, 0.8363], ["O", 0.6228, 0.6632, 0.7521], ["O", 0.532, 0.7428, 0.6537], ["O", 0.7639, 0.2462, 0.887], ["Sr", 0.4515, 0.8717, 0.6211], ["B", 0.132, 0.7637, 0.8192], ["O", 0.5894, 0.6183, 0.8839], ["O", 0.8008, 0.7384, 0.9084], ["O", 0.8527, 0.8789, 0.87], ["O", 0.9406, 0.4885, 0.5891], ["O", 0.1624, 0.734, 0.7925], ["Sr", 0.6507, 0.7356, 0.8402], ["B", 0.3775, 0.4064, 0.823], ["O", 0.6443, 0.3248, 0.9594], ["O", 0.1407, 0.2148, 0.8703], ["O", 0.1901, 0.8047, 0.5925], ["O", 0.1676, 0.9884, 0.9152], ["B", 0.0507, 0.1639, 0.771], ["O", 0.7128, 0.4998, 0.8991], ["Sr", 0.0695, 0.8542, 0.871], ["O", 0.1434, 0.8888, 0.8239], ["B", 0.2957, 0.9071, 0.6649], ["O", 0.5118, 0.3029, 0.761], ["O", 0.2182, 0.7714, 0.653], ["O", 0.9899, 0.5487, 0.9618], ["B", 0.6205, 0.7766, 0.7497], ["O", 0.7329, 0.2347, 0.6528], ["O", 0.5105, 0.9589, 0.9605], ["B", 0.4726, 0.7333, 0.6761], ["Sr", 0.1186, 0.6871, 0.6998], ["Sr", 0.0996, 0.4278, 0.9437], ["O", 0.4207, 0.0972, 0.9127], ["Sr", 0.3251, 0.1199, 0.8101], ["B", 0.2936, 0.0623, 0.9029], ["Sr", 0.5221, 0.7389, 0.9389], ["O", 0.5367, 0.4398, 0.6452], ["O", 0.6245, 0.8905, 0.7459], ["O", 0.8582, 0.124, 0.5914], ["B", 0.6053, 0.2727, 0.7563], ["B", 0.9027, 0.7953, 0.6957], ["B", 0.9071, 0.9693, 0.8012], ["Sr", 0.0635, 0.2256, 0.6256], ["B", 0.6942, 0.6114, 0.8961], ["O", 0.0887, 0.5115, 0.7314], ["B", 0.2441, 0.8215, 0.7719], ["Sr", 0.3364, 0.4932, 0.877], ["O", 0.9982, 0.2403, 0.7851], ["Sr", 0.7961, 0.5712, 0.9458], ["O", 0.005, 0.027, 0.7799], ["O", 0.6934, 0.3853, 0.5901], ["O", 0.2242, 0.7432, 0.7477], ["O", 0.3955, 0.5393, 0.8292], ["O", 0.3073, 0.1543, 0.595]]}, "structure_after_r2scan": {"lattice_angstrom": [[9.567, 5.524, 0.0], [-9.567, 5.524, 0.0], [0.0, 0.0, 50.478]], "sites_fractional": [["Ga", 0.9938, 0.4998, 0.5539], ["Ga", 0.1735, 0.8316, 0.5582], ["Ga", 0.0003, 0.0012, 0.5545], ["Ga", 0.17, 0.3394, 0.5547], ["Ga", 0.3338, 0.6702, 0.5547], ["Ga", 0.3259, 0.1625, 0.5598], ["Ga", 0.4987, 0.4991, 0.5555], ["Ga", 0.6657, 0.8358, 0.5554], ["Ga", 0.5012, 0.0111, 0.5579], ["Ga", 0.665, 0.3341, 0.5546], ["Ga", 0.8361, 0.6705, 0.5553], ["Ga", 0.8328, 0.1652, 0.5559], ["N", 0.1651, 0.663, 0.543], ["N", 0.3317, 0.0017, 0.5437], ["N", 0.165, 0.17, 0.5437], ["N", 0.3363, 0.5046, 0.5418], ["N", 0.5003, 0.839, 0.5444], ["N", 0.495, 0.3305, 0.5444], ["N", 0.6667, 0.6682, 0.5443], ["N", 0.8319, 0.9993, 0.5419], ["N", 0.6717, 0.1717, 0.5431], ["N", 0.8301, 0.503, 0.5413], ["N", 0.0047, 0.8349, 0.5443], ["N", 0.999, 0.3337, 0.5439], ["Ga", 0.1667, 0.667, 0.5043], ["Ga", 0.3331, 0.0006, 0.5053], ["Ga", 0.1675, 0.1672, 0.5047], ["Ga", 0.3337, 0.5007, 0.5037], ["Ga", 0.5002, 0.835, 0.5048], ["Ga", 0.4982, 0.3319, 0.505], ["Ga", 0.6668, 0.6668, 0.5046], ["Ga", 0.8333, 0.0001, 0.5038], ["Ga", 0.6672, 0.1669, 0.5045], ["Ga", 0.8325, 0.5003, 0.5034], ["Ga", 0.0015, 0.8335, 0.5048], ["Ga", 0.9996, 0.3328, 0.5044], ["N", 0.0, 0.5, 0.4917], ["N", 0.1667, 0.8333, 0.4917], ["N", 0.0, 0.0, 0.4917], ["N", 0.1667, 0.3333, 0.4917], ["N", 0.3333, 0.6667, 0.4917], ["N", 0.3333, 0.1667, 0.4917], ["N", 0.5, 0.5, 0.4917], ["N", 0.6667, 0.8333, 0.4917], ["N", 0.5, 0.0, 0.4917], ["N", 0.6667, 0.3333, 0.4917], ["N", 0.8333, 0.6667, 0.4917], ["N", 0.8333, 0.1667, 0.4917], ["Ga", 0.0, 0.5, 0.4529], ["Ga", 0.1667, 0.8333, 0.4529], ["Ga", 0.0, 0.0, 0.4529], ["Ga", 0.1667, 0.3333, 0.4529], ["Ga", 0.3333, 0.6667, 0.4529], ["Ga", 0.3333, 0.1667, 0.4529], ["Ga", 0.5, 0.5, 0.4529], ["Ga", 0.6667, 0.8333, 0.4529], ["Ga", 0.5, 0.0, 0.4529], ["Ga", 0.6667, 0.3333, 0.4529], ["Ga", 0.8333, 0.6667, 0.4529], ["Ga", 0.8333, 0.1667, 0.4529], ["N", 0.1667, 0.6667, 0.4403], ["N", 0.3333, 1.0, 0.4403], ["N", 0.1667, 0.1667, 0.4403], ["N", 0.3333, 0.5, 0.4403], ["N", 0.5, 0.8333, 0.4403], ["N", 0.5, 0.3333, 0.4403], ["N", 0.6667, 0.6667, 0.4403], ["N", 0.8333, 1.0, 0.4403], ["N", 0.6667, 0.1667, 0.4403], ["N", 0.8333, 0.5, 0.4403], ["N", 0.0, 0.8333, 0.4403], ["N", 1.0, 0.3333, 0.4403], ["Ga", 0.1667, 0.6667, 0.4015], ["Ga", 0.3333, 1.0, 0.4015], ["Ga", 0.1667, 0.1667, 0.4015], ["Ga", 0.3333, 0.5, 0.4015], ["Ga", 0.5, 0.8333, 0.4015], ["Ga", 0.5, 0.3333, 0.4015], ["Ga", 0.6667, 0.6667, 0.4015], ["Ga", 0.8333, 1.0, 0.4015], ["Ga", 0.6667, 0.1667, 0.4015], ["Ga", 0.8333, 0.5, 0.4015], ["Ga", 0.0, 0.8333, 0.4015], ["Ga", 1.0, 0.3333, 0.4015], ["N", 0.0, 0.5, 0.3888], ["N", 0.1667, 0.8333, 0.3888], ["N", 0.0, 0.0, 0.3888], ["N", 0.1667, 0.3333, 0.3888], ["N", 0.3333, 0.6667, 0.3888], ["N", 0.3333, 0.1667, 0.3888], ["N", 0.5, 0.5, 0.3888], ["N", 0.6667, 0.8333, 0.3888], ["N", 0.5, 0.0, 0.3888], ["N", 0.6667, 0.3333, 0.3888], ["N", 0.8333, 0.6667, 0.3888], ["N", 0.8333, 0.1667, 0.3888], ["Ga", 0.0, 0.5, 0.35], ["Ga", 0.1667, 0.8333, 0.35], ["Ga", 0.0, 0.0, 0.35], ["Ga", 0.1667, 0.3333, 0.35], ["Ga", 0.3333, 0.6667, 0.35], ["Ga", 0.3333, 0.1667, 0.35], ["Ga", 0.5, 0.5, 0.35], ["Ga", 0.6667, 0.8333, 0.35], ["Ga", 0.5, 0.0, 0.35], ["Ga", 0.6667, 0.3333, 0.35], ["Ga", 0.8333, 0.6667, 0.35], ["Ga", 0.8333, 0.1667, 0.35], ["N", 0.1667, 0.6667, 0.3374], ["N", 0.3333, 1.0, 0.3374], ["N", 0.1667, 0.1667, 0.3374], ["N", 0.3333, 0.5, 0.3374], ["N", 0.5, 0.8333, 0.3374], ["N", 0.5, 0.3333, 0.3374], ["N", 0.6667, 0.6667, 0.3374], ["N", 0.8333, 1.0, 0.3374], ["N", 0.6667, 0.1667, 0.3374], ["N", 0.8333, 0.5, 0.3374], ["N", 0.0, 0.8333, 0.3374], ["N", 1.0, 0.3333, 0.3374], ["H", 0.3333, 1.0, 0.3171], ["H", 0.1667, 0.1667, 0.3171], ["H", 0.3333, 0.5, 0.3171], ["H", 0.5, 0.8333, 0.3171], ["H", 0.6667, 0.6667, 0.3171], ["H", 0.6667, 0.1667, 0.3171], ["H", 0.8333, 0.5, 0.3171], ["H", 0.0, 0.8333, 0.3171], ["H", 1.0, 0.3333, 0.3171], ["Ga", 0.9991, 0.516, 0.9975], ["Ga", 0.1739, 0.8493, 0.0027], ["Ga", 0.9916, 0.9816, 0.0032], ["Ga", 0.1717, 0.3247, 0.9982], ["Ga", 0.3299, 0.6605, 0.9982], ["Ga", 0.312, 0.1377, 0.0012], ["Ga", 0.4996, 0.5022, 0.9976], ["Ga", 0.686, 0.833, 0.0017], ["Ga", 0.5067, 0.9902, 0.9965], ["Ga", 0.656, 0.3244, 0.9965], ["Ga", 0.8334, 0.6798, 0.0036], ["Ga", 0.843, 0.1746, 0.9962], ["N", 0.1695, 0.6755, 0.0121], ["N", 0.3508, 0.9984, 0.0147], ["N", 0.1572, 0.1554, 0.0139], ["N", 0.3323, 0.4952, 0.0121], ["N", 0.5079, 0.8255, 0.0109], ["N", 0.4858, 0.3222, 0.0096], ["N", 0.6611, 0.6597, 0.0149], ["N", 0.8377, 0.0087, 0.0134], ["N", 0.6705, 0.1653, 0.0101], ["N", 0.8234, 0.5004, 0.0108], ["N", 0.0034, 0.8279, 0.0166], ["N", 0.0076, 0.3448, 0.0099], ["Ga", 0.1671, 0.6674, 0.0507], ["Ga", 0.3368, 0.0003, 0.0522], ["Ga", 0.1659, 0.1667, 0.0519], ["Ga", 0.3334, 0.4994, 0.0504], ["Ga", 0.5004, 0.8324, 0.0501], ["Ga", 0.4982, 0.3322, 0.0496], ["Ga", 0.6646, 0.6652, 0.0526], ["Ga", 0.8334, 0.0025, 0.0517], ["Ga", 0.6669, 0.1658, 0.0495], ["Ga", 0.8317, 0.4989, 0.0504], ["Ga", 0.0007, 0.8328, 0.0539], ["Ga", 0.0013, 0.335, 0.0494], ["N", 0.0, 0.5, 0.0641], ["N", 0.1667, 0.8333, 0.0641], ["N", 0.0, 0.0, 0.0641], ["N", 0.1667, 0.3333, 0.0641], ["N", 0.3333, 0.6667, 0.0641], ["N", 0.3333, 0.1667, 0.0641], ["N", 0.5, 0.5, 0.0641], ["N", 0.6667, 0.8333, 0.0641], ["N", 0.5, 0.0, 0.0641], ["N", 0.6667, 0.3333, 0.0641], ["N", 0.8333, 0.6667, 0.0641], ["N", 0.8333, 0.1667, 0.0641], ["Ga", 0.0, 0.5, 0.1029], ["Ga", 0.1667, 0.8333, 0.1029], ["Ga", 0.0, 0.0, 0.1029], ["Ga", 0.1667, 0.3333, 0.1029], ["Ga", 0.3333, 0.6667, 0.1029], ["Ga", 0.3333, 0.1667, 0.1029], ["Ga", 0.5, 0.5, 0.1029], ["Ga", 0.6667, 0.8333, 0.1029], ["Ga", 0.5, 0.0, 0.1029], ["Ga", 0.6667, 0.3333, 0.1029], ["Ga", 0.8333, 0.6667, 0.1029], ["Ga", 0.8333, 0.1667, 0.1029], ["N", 0.1667, 0.6667, 0.1156], ["N", 0.3333, 1.0, 0.1156], ["N", 0.1667, 0.1667, 0.1156], ["N", 0.3333, 0.5, 0.1156], ["N", 0.5, 0.8333, 0.1156], ["N", 0.5, 0.3333, 0.1156], ["N", 0.6667, 0.6667, 0.1156], ["N", 0.8333, 1.0, 0.1156], ["N", 0.6667, 0.1667, 0.1156], ["N", 0.8333, 0.5, 0.1156], ["N", 0.0, 0.8333, 0.1156], ["N", 1.0, 0.3333, 0.1156], ["Ga", 0.1667, 0.6667, 0.1544], ["Ga", 0.3333, 1.0, 0.1544], ["Ga", 0.1667, 0.1667, 0.1544], ["Ga", 0.3333, 0.5, 0.1544], ["Ga", 0.5, 0.8333, 0.1544], ["Ga", 0.5, 0.3333, 0.1544], ["Ga", 0.6667, 0.6667, 0.1544], ["Ga", 0.8333, 1.0, 0.1544], ["Ga", 0.6667, 0.1667, 0.1544], ["Ga", 0.8333, 0.5, 0.1544], ["Ga", 0.0, 0.8333, 0.1544], ["Ga", 1.0, 0.3333, 0.1544], ["N", 0.0, 0.5, 0.167], ["N", 0.1667, 0.8333, 0.167], ["N", 0.0, 0.0, 0.167], ["N", 0.1667, 0.3333, 0.167], ["N", 0.3333, 0.6667, 0.167], ["N", 0.3333, 0.1667, 0.167], ["N", 0.5, 0.5, 0.167], ["N", 0.6667, 0.8333, 0.167], ["N", 0.5, 0.0, 0.167], ["N", 0.6667, 0.3333, 0.167], ["N", 0.8333, 0.6667, 0.167], ["N", 0.8333, 0.1667, 0.167], ["Ga", 0.0, 0.5, 0.2058], ["Ga", 0.1667, 0.8333, 0.2058], ["Ga", 0.0, 0.0, 0.2058], ["Ga", 0.1667, 0.3333, 0.2058], ["Ga", 0.3333, 0.6667, 0.2058], ["Ga", 0.3333, 0.1667, 0.2058], ["Ga", 0.5, 0.5, 0.2058], ["Ga", 0.6667, 0.8333, 0.2058], ["Ga", 0.5, 0.0, 0.2058], ["Ga", 0.6667, 0.3333, 0.2058], ["Ga", 0.8333, 0.6667, 0.2058], ["Ga", 0.8333, 0.1667, 0.2058], ["N", 0.1667, 0.6667, 0.2185], ["N", 0.3333, 1.0, 0.2185], ["N", 0.1667, 0.1667, 0.2185], ["N", 0.3333, 0.5, 0.2185], ["N", 0.5, 0.8333, 0.2185], ["N", 0.5, 0.3333, 0.2185], ["N", 0.6667, 0.6667, 0.2185], ["N", 0.8333, 1.0, 0.2185], ["N", 0.6667, 0.1667, 0.2185], ["N", 0.8333, 0.5, 0.2185], ["N", 0.0, 0.8333, 0.2185], ["N", 1.0, 0.3333, 0.2185], ["H", 0.3333, 1.0, 0.2387], ["H", 0.1667, 0.1667, 0.2387], ["H", 0.3333, 0.5, 0.2387], ["H", 0.5, 0.8333, 0.2387], ["H", 0.6667, 0.6667, 0.2387], ["H", 0.6667, 0.1667, 0.2387], ["H", 0.8333, 0.5, 0.2387], ["H", 0.0, 0.8333, 0.2387], ["H", 1.0, 0.3333, 0.2387], ["O", 0.2729, 0.3136, 0.8006], ["Sr", 0.1278, 0.5929, 0.6205], ["O", 0.7759, 0.9378, 0.9128], ["O", 0.5777, 0.9065, 0.8483], ["B", 0.8216, 0.5027, 0.5922], ["B", 0.3922, 0.4279, 0.6472], ["Sr", 0.8957, 0.4405, 0.8655], ["O", 0.073, 0.4526, 0.8944], ["B", 0.1386, 0.598, 0.8988], ["O", 0.3497, 0.0164, 0.6466], ["O", 0.8313, 0.6337, 0.593], ["Sr", 0.3346, 0.3833, 0.7568], ["O", 0.4124, 0.3195, 0.8376], ["Sr", 0.8341, 0.0897, 0.8698], ["O", 0.9594, 0.985, 0.5915], ["O", 0.9703, 0.0127, 0.6474], ["Sr", 0.1356, 0.946, 0.6196], ["B", 0.174, 0.5802, 0.7458], ["B", 0.5236, 0.9803, 0.8429], ["Sr", 0.6636, 0.1445, 0.9338], ["O", 0.3451, 0.6464, 0.593], ["O", 0.1888, 0.9852, 0.9751], ["O", 0.843, 0.8322, 0.9766], ["O", 0.3111, 0.9444, 0.7682], ["O", 0.9669, 0.385, 0.6464], ["O", 0.9104, 0.9345, 0.6946], ["O", 0.6537, 0.2055, 0.7437], ["O", 0.2721, 0.4135, 0.6472], ["Sr", 0.5077, 0.2228, 0.6217], ["B", 0.6915, 0.1459, 0.6755], ["O", 0.7757, 0.8184, 0.8038], ["O", 0.8336, 0.2403, 0.6849], ["O", 0.2084, 0.3998, 0.591], ["O", 0.8555, 0.0539, 0.8186], ["O", 0.899, 0.7205, 0.7133], ["O", 0.2327, 0.0697, 0.8768], ["O", 0.3761, 0.7084, 0.6946], ["B", 0.9222, 0.9243, 0.6672], ["O", 0.8763, 0.7753, 0.6657], ["O", 0.0797, 0.1963, 0.7491], ["O", 0.8104, 0.5534, 0.7916], ["O", 0.242, 0.537, 0.7615], ["Sr", 0.2422, 0.827, 0.9405], ["O", 0.2746, 0.6611, 0.9077], ["B", 0.3411, 0.5178, 0.593], ["O", 0.9362, 0.2929, 0.8297], ["Sr", 0.8464, 0.7424, 0.7635], ["B", 0.1924, 0.1734, 0.8827], ["B", 0.9193, 0.1962, 0.8124], ["O", 0.8687, 0.1751, 0.9601], ["Sr", 0.41, 0.3046, 0.9427], ["O", 0.7634, 0.5571, 0.8404], ["O", 0.5221, 0.0543, 0.5922], ["Sr", 0.1578, 0.4932, 0.8073], ["Sr", 0.5072, 0.2392, 0.8753], ["O", 0.2982, 0.6375, 0.963], ["O", 0.5907, 0.034, 0.6851], ["O", 0.7079, 0.8703, 0.5929], ["Sr", 0.4411, 0.9462, 0.7247], ["Sr", 0.9927, 0.0407, 0.9433], ["O", 0.2671, 0.9208, 0.6909], ["O", 0.4649, 0.5167, 0.5921], ["O", 0.2756, 0.2661, 0.9019], ["O", 0.0609, 0.6621, 0.8957], ["B", 0.8377, 0.9927, 0.5928], ["O", 0.1884, 0.285, 0.9632], ["Sr", 0.9042, 0.2603, 0.7335], ["B", 0.8518, 0.2982, 0.659], ["Sr", 0.6755, 0.6769, 0.6256], ["B", 0.7767, 0.8339, 0.8985], ["B", 0.7896, 0.5552, 0.8161], ["O", 0.5389, 0.5417, 0.9621], ["O", 0.4707, 0.055, 0.8369], ["O", 0.07, 0.6342, 0.8327], ["O", 0.5799, 0.6293, 0.7514], ["O", 0.5128, 0.7329, 0.6528], ["O", 0.7201, 0.2231, 0.8848], ["Sr", 0.4421, 0.8792, 0.6222], ["B", 0.1147, 0.7442, 0.8159], ["O", 0.5238, 0.6018, 0.889], ["O", 0.7392, 0.7037, 0.9114], ["O", 0.8137, 0.8453, 0.8725], ["O", 0.9396, 0.4904, 0.5898], ["O", 0.162, 0.7199, 0.7903], ["Sr", 0.6141, 0.6951, 0.8429], ["B", 0.3515, 0.379, 0.8233], ["O", 0.6394, 0.3188, 0.9602], ["O", 0.0892, 0.1794, 0.8704], ["O", 0.189, 0.8037, 0.593], ["O", 0.1211, 0.9454, 0.9156], ["B", 0.0114, 0.1472, 0.7716], ["O", 0.6141, 0.4553, 0.9058], ["Sr", 0.0293, 0.8233, 0.8678], ["O", 0.1165, 0.8653, 0.8203], ["B", 0.2783, 0.9091, 0.6647], ["O", 0.4865, 0.273, 0.7634], ["O", 0.2044, 0.7745, 0.6524], ["O", 0.9919, 0.5602, 0.9626], ["B", 0.5721, 0.7395, 0.7488], ["O", 0.7108, 0.218, 0.6502], ["O", 0.4917, 0.9525, 0.9607], ["B", 0.4471, 0.7212, 0.6744], ["Sr", 0.0997, 0.6799, 0.6983], ["Sr", 0.0931, 0.4262, 0.9442], ["O", 0.3756, 0.0695, 0.9135], ["Sr", 0.3089, 0.0969, 0.808], ["B", 0.2464, 0.0289, 0.904], ["Sr", 0.5004, 0.7212, 0.9366], ["O", 0.513, 0.4415, 0.6462], ["O", 0.5807, 0.8559, 0.7458], ["O", 0.8521, 0.1244, 0.5919], ["B", 0.5741, 0.2432, 0.7543], ["B", 0.8896, 0.7971, 0.6948], ["B", 0.8576, 0.9548, 0.8018], ["Sr", 0.0539, 0.2335, 0.6255], ["B", 0.6202, 0.5787, 0.9009], ["O", 0.0663, 0.4989, 0.729], ["B", 0.2338, 0.8066, 0.7691], ["Sr", 0.2784, 0.4551, 0.8776], ["O", 0.9694, 0.2313, 0.7859], ["Sr", 0.783, 0.5583, 0.9447], ["O", 0.9555, 0.0089, 0.7804], ["O", 0.6915, 0.3862, 0.5909], ["O", 0.216, 0.7278, 0.745], ["O", 0.3616, 0.5068, 0.8308], ["O", 0.2956, 0.1529, 0.595]]}, "definitions": "The barrier for holes is the channel's valence edge less the insulator's, and that for electrons is the insulator's conduction edge less the channel's. By our own rule, the glass's valence edge passes over one filled level for every 20 anions, which in oxides usually puts it 0.2 to 0.7 eV under the highest, and with nitrogen can put it further. Its conduction edge passes over up to as many empty levels that are spread over fewer than ten atoms.", "run_times": ["r²SCAN and HSE06 on the channel's crystal (4 atoms): 11 s on 16 vCPUs (Intel Xeon).", "melt, quench and vibrations of the glass with PET-MAD, 6 runs (117 atoms): 2,378 to 2,568 s each on 4 vCPUs (AMD EPYC).", "r²SCAN relaxation of the glass in the DFT code, 6 runs (117 atoms): 240 to 799 s each on 16 vCPUs (AMD EPYC, Intel Xeon).", "levels of the glass in the DFT code, once with HSE06 and twice with dielectric-dependent PBE0, 6 runs (117 atoms): 255 to 711 s each on 16 vCPUs (AMD EPYC, Intel Xeon).", "melt and quench of the insulator on the channel with PET-MAD, 10 runs (294 atoms): 847 to 1,697 s each on 16 vCPUs (AMD EPYC, Intel Xeon).", "r²SCAN relaxation of the stack in the DFT code, 10 runs (384 atoms): 709 to 1,377 s each on 16 vCPUs (Intel Xeon)."]}